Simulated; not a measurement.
{"material": "TlMo6Se8", "space_group": "R-3 (148)", "method": "Plane-wave PAW DFT in our DFT code, on a perfect, fully ordered crystal, which may really be disordered, or stable only at another pressure or temperature. The main method, r²SCAN, relaxed it at 0 K within its space group, and searched its primitive cell for a lower electronic or magnetic state. Its Fermi surface is in r²SCAN, PBEsol, LAK (the meta-GGA of Lebeda, Aschebrock and Kümmel), HSE06 and r²SCAN with spin–orbit coupling, all from that structure and any moments, with no further search. Spin–orbit coupling is left out unless it's named. The interpolated bands were cut into sheets at a row of energies, for a thermal mean at 295 K, and Chambers's formula was summed over the electrons' semiclassical orbits on them, without magnetic breakdown. Except in any section on phonons, the scattering isn't calculated. Every state is assumed to have either the same mean free path λ or the same relaxation time, whose size then cancels from the weak-field Hall coefficient.", "definitions": "The Hall tensor R is that of E = (R B) × J, and is negative for electrons. Its mean is a third of its trace. The Hall density is 1/|eR|, from that mean, and counts the carriers only for a single round pocket. ρλ is the resistivity times an equal path, and its mean is that of the mean conductivity. The Hall mobility is the size of the mean R over the mean resistivity, so in an anisotropic metal it mixes directions. It's left out where the anisotropy is extreme, or puts it above the mobility for every choice of axes. The ballistic conductance is per area of the named plane. x lies along a, y in the plane of a and b, and z at right angles to both.", "tests": "Our tests, as shares of a Hall tensor's largest component (or of 0.5e-10 m³/C, if that is more), for assumed scattering: in the main method, finer meshes and sheets moved about 4,000 metals' tensors at 0 K by a median 0.3%, about one in 100 by over 10%, and the worst by 56%. Our own sum over the triangles stands in for the orbits where the usual sheets failed, where ρλ differs over tenfold between directions, or where the tensors at 0 and 295 K lie very far apart. In PBEsol, VASP with BoltzTraP2 repeated 131 cells of up to 8 atoms within a median 2.5% for equal paths and 5% for equal times, though a tenth were over about 20% off, and the worst 73%. The finer settings moved the mean transverse magnetoresistance at 100 T nm by a median 0.3% of itself and up to 20%, where it's over 0.001%. HSE06's k-mesh is twice as coarse as the others', and neither it nor the phonons' meshes were tested.", "lab_check": "Our Hall coefficients missed their lab check, which was fixed beforehand for equal paths. In 15 nonmagnetic compounds at room temperature, two of them silicides and none an aluminide, the main method's differed from the measured ones by a median 59%, with one sign wrong, and 5 of 14 elements' signs were wrong too. For equal times the compounds' differed by 57%, with no sign wrong. With the phonons' own scattering they differed by 39%, with no sign wrong, in the 14 that gave a value. Most of the measurements are of films or were read off figures, and three doubtful ones were left out. Other studies of three of our worst misses, which we looked for only afterwards, differ from those used by up to tenfold and lie nearer to ours, so these figures may overstate our errors up to twofold.", "series": ["Crystals in R-3 with 6 Mo, 2+6 Se and 1 X in the primitive cell: Hall coefficients"], "doubts": ["Some of these results are doubtful; see the notes after them."], "with_the_phonons'_scattering": "Its phonons weren't calculated, so its stability is unchecked too.", "Hall_coefficient_at_295_K_for_assumed_scattering_1e-10_m3_C": {"r²SCAN": {"equal_mean_free_paths": {"field along a": 9.4, "field along c": -2.42, "mean": 5.46}, "equal_relaxation_times": {"field along a": 8.12, "field along c": 10.3, "mean": 8.86}}, "PBEsol": {"equal_mean_free_paths": {"field along a": 5.38, "field along c": -4.79, "mean": 1.99}, "equal_relaxation_times": {"field along a": 2.25, "field along c": 1.11, "mean": 1.87}}, "LAK": {"equal_mean_free_paths": {"field along a": 9.81, "field along c": -0.565, "mean": 6.35}, "equal_relaxation_times": {"field along a": 7.98, "field along c": 12.6, "mean": 9.51}}, "HSE06": {"equal_mean_free_paths": {"field along a": 8.28, "field along c": 2.13, "mean": 6.23}, "equal_relaxation_times": {"field along a": 7.93, "field along c": 13.6, "mean": 9.82}}, "r²SCAN with spin–orbit coupling": {"equal_mean_free_paths": {"field along a": 12.2, "field along c": -1.41, "mean": 7.65}, "equal_relaxation_times": {"field along a": 17.7, "field along c": 12.2, "mean": 15.9}}}, "its_mean_for_equal_paths": {"sign": "All 5 methods with a value have it positive, though they share that assumption.", "range_across_methods_1e-10_m3_C": 5.66, "as_percent_of_their_mean_size": 100.0}, "from_that_mean": {"r²SCAN": {"sign": "as of holes", "Hall_density_1e22_per_cm3": 1.14, "Hall_density_per_atom": 0.254, "Hall_mobility_for_each_nm_of_path_cm2_V_s": 1.13}, "PBEsol": {"sign": "as of holes", "Hall_density_1e22_per_cm3": 3.14, "Hall_density_per_atom": 0.697, "Hall_mobility_for_each_nm_of_path_cm2_V_s": 0.448}, "LAK": {"sign": "as of holes", "Hall_density_1e22_per_cm3": 0.983, "Hall_density_per_atom": 0.219, "Hall_mobility_for_each_nm_of_path_cm2_V_s": 1.25}, "HSE06": {"sign": "as of holes", "Hall_density_1e22_per_cm3": 1.0, "Hall_density_per_atom": 0.223, "Hall_mobility_for_each_nm_of_path_cm2_V_s": 1.21}, "r²SCAN with spin–orbit coupling": {"sign": "as of holes", "Hall_density_1e22_per_cm3": 0.816, "Hall_density_per_atom": 0.181, "Hall_mobility_for_each_nm_of_path_cm2_V_s": 1.52}}, "by_band_in_r²SCAN_for_equal_paths": {"about": "The bands near the Fermi level, upwards in energy, but for those with next to no part. Two that a screw axis sticks together on a face of the zone count as one.", "bands": [{"percent_of_the_conductivity": 0.0, "part_of_the_mean_Hall_coefficient_1e-10_m3_C": 0.084}, {"percent_of_the_conductivity": 93.8, "part_of_the_mean_Hall_coefficient_1e-10_m3_C": 9.98}, {"percent_of_the_conductivity": 6.1, "part_of_the_mean_Hall_coefficient_1e-10_m3_C": -4.61}]}, "magnetoresistance": {"about": "The rise of the resistivity in a field, in % and to no finer than 0.001, for equal paths. It depends only on the field times the path. A mean is over fields and currents along x, y and z. These values have no lab check.", "transverse_mean": {"r²SCAN": {"100 T nm": 1.7, "1000 T nm": 46.0}, "PBEsol": {"100 T nm": 1.9, "1000 T nm": 55.0}, "LAK": {"100 T nm": 1.6, "1000 T nm": 43.0}, "HSE06": {"100 T nm": 1.5, "1000 T nm": 40.0}, "r²SCAN with spin–orbit coupling": {"100 T nm": 1.3, "1000 T nm": 43.0}}, "longitudinal_mean": {"r²SCAN": {"100 T nm": 0.76, "1000 T nm": 18.0}, "PBEsol": {"100 T nm": 1.0, "1000 T nm": 25.0}, "LAK": {"100 T nm": 0.65, "1000 T nm": 16.0}, "HSE06": {"100 T nm": 0.56, "1000 T nm": 14.0}, "r²SCAN with spin–orbit coupling": {"100 T nm": 0.63, "1000 T nm": 18.0}}, "in_r²SCAN_at_100_T_nm": {"field along x": {"current along x": 0.83, "current along y": 1.6, "current along z": 2.3}, "field along y": {"current along x": 1.6, "current along y": 0.81, "current along z": 2.3}, "field along z": {"current along x": 1.3, "current along y": 1.3, "current along z": 0.65}}}, "Fermi_surface": {"r²SCAN": {"rho_lambda_1e-16_ohm_m2": {"along a": 51.8, "along c": 43.0, "mean": 48.5}, "mean_speed_1e5_m_s": 1.64, "ballistic_conductance_1e15_S_m2": {"(0001)": 0.169, "(10-10)": 0.15, "(11-20)": 0.149, "(10-11)": 0.152}}, "PBEsol": {"rho_lambda_1e-16_ohm_m2": {"along a": 46.7, "along c": 40.5, "mean": 44.4}, "mean_speed_1e5_m_s": 1.56, "ballistic_conductance_1e15_S_m2": {"(0001)": 0.181, "(10-10)": 0.165, "(11-20)": 0.164, "(10-11)": 0.164}}, "LAK": {"rho_lambda_1e-16_ohm_m2": {"along a": 53.7, "along c": 46.2, "mean": 51.0}, "mean_speed_1e5_m_s": 1.64, "ballistic_conductance_1e15_S_m2": {"(0001)": 0.159, "(10-10)": 0.144, "(11-20)": 0.143, "(10-11)": 0.145}}, "HSE06": {"rho_lambda_1e-16_ohm_m2": {"along a": 50.7, "along c": 53.2, "mean": 51.5}, "mean_speed_1e5_m_s": 2.13, "ballistic_conductance_1e15_S_m2": {"(0001)": 0.146, "(10-10)": 0.149, "(11-20)": 0.149, "(10-11)": 0.143}}, "r²SCAN with spin–orbit coupling": {"rho_lambda_1e-16_ohm_m2": {"along a": 53.5, "along c": 45.3, "mean": 50.4}, "mean_speed_1e5_m_s": 1.48, "ballistic_conductance_1e15_S_m2": {"(0001)": 0.162, "(10-10)": 0.144, "(11-20)": 0.144, "(10-11)": 0.145}}}, "at_0_K": {"Hall_coefficient_1e-10_m3_C": {"r²SCAN": {"equal_mean_free_paths": {"field along a": 8.23, "field along c": 6.63, "mean": 7.7}, "equal_relaxation_times": {"field along a": 15.3, "field along c": 13.4, "mean": 14.6}}, "PBEsol": {"equal_mean_free_paths": {"field along a": 9.28, "field along c": 6.55, "mean": 8.37}, "equal_relaxation_times": {"field along a": 6.3, "field along c": 4.15, "mean": 5.59}}, "LAK": {"equal_mean_free_paths": {"field along a": 14.3, "field along c": 8.51, "mean": 12.4}, "equal_relaxation_times": {"field along a": 14.8, "field along c": 15.1, "mean": 14.9}}, "HSE06": {"equal_mean_free_paths": {"field along a": 10.2, "field along c": 3.75, "mean": 8.06}, "equal_relaxation_times": {"field along a": 10.6, "field along c": 13.9, "mean": 11.7}}, "r²SCAN with spin–orbit coupling": {"equal_mean_free_paths": {"field along a": 12.5, "field along c": 7.47, "mean": 10.9}, "equal_relaxation_times": {"field along a": 21.4, "field along c": 13.1, "mean": 18.6}}}, "largest_change_of_a_component_with_finer_meshes_and_sheets_in_r²SCAN": {"equal_mean_free_paths": {"1e-10_m3_C": 0.02, "percent_of_the_largest_component": 0.2}, "equal_relaxation_times": {"1e-10_m3_C": 0.076, "percent_of_the_largest_component": 0.5}}}, "copper_calculated_likewise": {"Hall_coefficient_at_295_K_1e-10_m3_C": {"with_the_phonons'_scattering": {"r²SCAN": -0.399, "PBEsol": -0.389, "RPBE": -0.477}, "equal_mean_free_paths": {"r²SCAN": -0.357, "PBEsol": -0.358, "LAK": -0.35, "HSE06": -0.375}, "equal_relaxation_times": {"r²SCAN": -0.452, "PBEsol": -0.453, "LAK": -0.444, "HSE06": -0.472}}, "transverse_magnetoresistance_at_100_T_nm_percent": {"r²SCAN": 0.027, "PBEsol": 0.027, "LAK": 0.027, "HSE06": 0.028}}, "structure_in_r²SCAN": {"conventional_cell": {"lengths_A": [9.7152, 9.7152, 12.2465], "angles_deg": [90.0, 90.0, 120.0]}, "primitive_vectors_A": [[4.8576, 2.8045, 4.0822], [-4.8576, 2.8045, 4.0822], [0.0, -5.6091, 4.0822]], "fractional_sites": [["Tl", 0.0, 0.0, 0.0], ["Mo", 0.4198, 0.5626, 0.2468], ["Mo", 0.2468, 0.4198, 0.5626], ["Mo", 0.5626, 0.2468, 0.4198], ["Mo", 0.5802, 0.4374, 0.7532], ["Mo", 0.7532, 0.5802, 0.4374], ["Mo", 0.4374, 0.7532, 0.5802], ["Se", 0.2477, 0.2477, 0.2477], ["Se", 0.7523, 0.7523, 0.7523], ["Se", 0.2625, 0.6068, 0.8809], ["Se", 0.8809, 0.2625, 0.6068], ["Se", 0.6068, 0.8809, 0.2625], ["Se", 0.7375, 0.3932, 0.1191], ["Se", 0.1191, 0.7375, 0.3932], ["Se", 0.3932, 0.1191, 0.7375]]}, "notes_on_the_results": {"doubts": ["In HSE06 the program warned of a possible lower state, with a gap or unpaired spins, though true metals can get that warning too. None was searched for.", "For a field along at least one axis, the Hall coefficient's sign depends on the scattering."]}, "run_times": ["r²SCAN relaxation of the crystal, with a search for lower electronic states, in our DFT code (15 atoms): 207 s on 32 vCPUs (AMD EPYC).", "r²SCAN Fermi sheets at 295 K, with their orbits in a magnetic field, in our DFT code (15 atoms): 272 s on 16 vCPUs (Intel Xeon).", "r²SCAN Fermi sheets at 0 K, with their orbits in a magnetic field, in our DFT code, 2 runs (15 atoms): 29 to 73 s each on 16 vCPUs (AMD EPYC).", "PBEsol Fermi sheets at 295 K, with their orbits in a magnetic field, in our DFT code (15 atoms): 90 s on 16 vCPUs (AMD EPYC).", "PBEsol Fermi sheets at 0 K, with their orbits in a magnetic field, in our DFT code (15 atoms): 82 s on 16 vCPUs (Intel Xeon).", "LAK Fermi sheets at 295 K, with their orbits in a magnetic field, in our DFT code (15 atoms): 199 s on 16 vCPUs (Intel Xeon).", "LAK Fermi sheets at 0 K, with their orbits in a magnetic field, in our DFT code (15 atoms): 57 s on 16 vCPUs (AMD EPYC).", "HSE06 Fermi sheets at 295 K, with their orbits in a magnetic field, in our DFT code (15 atoms): 186 s on 16 vCPUs (AMD EPYC).", "HSE06 Fermi sheets at 0 K, with their orbits in a magnetic field, in our DFT code (15 atoms): 94 s on 16 vCPUs (AMD EPYC).", "r²SCAN with spin–orbit coupling Fermi sheets at 295 K, with their orbits in a magnetic field, in our DFT code (15 atoms): 399 s on 16 vCPUs (Intel Xeon).", "r²SCAN with spin–orbit coupling Fermi sheets at 0 K, with their orbits in a magnetic field, in our DFT code (15 atoms): 169 s on 16 vCPUs (Intel Xeon)."]}